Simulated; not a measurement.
{"formula": "Sb2OTe2", "space_group": "C2/m", "property": "one free layer's structure and bands, and the energy to peel it off the crystal", "method": {"name": "r²SCAN+rVV10, with HSE06 for the gap that is marked so", "program": "dft", "known_error": "In our tests its exfoliation energies lay within the wide scatter of measurements for three crystals and 35% under the one measurement for a fourth, the gaps of 11 monolayers were on average a fifth narrower than tunnelling spectra give on a substrate (which itself narrows them), and the ionisation energies of three dichalcogenides were within 0.15 eV of the usual values on a substrate, so that with the narrow gaps their affinities came out 0.4 to 0.6 eV too large, while wide-gap BN's ionisation energy was 1.5 eV too small. Those tests were all without HSE06."}, "notes": ["X lies along the layer's a, and Y along its b.", "Here k is in the reciprocal vectors of the layer's cell.", "The layer's other figures leave out spin–orbit coupling.", "The shortest contact between the crystal's layers is Te–Te.", "The layer was relaxed with about 14 Å of vacuum between its images, keeping its symmetry, and wasn't tested for distortions or unstable vibrations. Its cell is converged to about 0.3% by its stress, with any steps made between relaxations in fixed cells.", "The space group and the ground state are the bulk crystal's, as are the sizes of the errors in the later notes, though their warnings about the method hold for the layer too.", "The remaining notes are on the crystal's structure and ground state.", "The ground state's two gaps alone don't show whether spin–orbit coupling has inverted the bands.", "Without spin–orbit coupling, a narrow gap in r²SCAN+rVV10 of a compound of Sb, Te, Hg or Tl can be too wide as well as too narrow."], "caution": "Some of these results are doubtful; see the notes after them.", "structure": {"free_layer": {"layer_group_in_its_standard_setting": "p2_1/m11", "cell": {"a": 4.245, "b": 11.194, "gamma": 90.0}, "columns": ["element", "x", "y", "height_Å"], "atoms": [["Sb", 0.25, 0.0889, -1.55], ["Sb", 0.25, 0.6076, -0.518], ["Sb", 0.75, 0.3924, 0.518], ["Sb", 0.75, 0.9111, 1.55], ["O", 0.75, 0.5604, -0.186], ["O", 0.25, 0.4396, 0.186], ["Te", 0.75, 0.2797, -2.004], ["Te", 0.75, 0.8827, -1.188], ["Te", 0.25, 0.1173, 1.188], ["Te", 0.25, 0.7203, 2.004]], "relaxed_in": "r²SCAN+rVV10"}, "bulk_crystal": {"cell": {"a": 12.039, "b": 4.227, "c": 11.207, "beta": 103.61}, "sites": [["Sb", "4i", 0.1138, 0, 0.3781], ["Sb", "4i", 0.2087, 0, 0.8801], ["O", "4i", 0.2591, 0, 0.0641], ["Te", "4i", 0.351, 0, 0.4078], ["Te", "4i", 0.4268, 0, 0.8213]], "relaxed_in": "r²SCAN+rVV10", "starting_structure": "a guess, made by putting other elements into another crystal's structure, and relaxing or resizing it with learned potentials"}}, "values": {"exfoliation_energy_meV_per_Å2": 25.9, "exfoliation_energy_meV_per_atom": 123, "layer_band_gap_eV": 1.02, "layer_gap_is_direct": false, "layer_least_direct_gap_eV": 1.14, "layer_valence_top_at": "a point near k = (0.13, 0.5)", "layer_conduction_bottom_at": "Y", "layer_band_gap_hse06_eV": 1.4, "layer_band_gap_with_spin_orbit_eV": 0.94, "layer_ionisation_energy_eV": 4.73, "layer_electron_affinity_eV": 3.71, "layer_magnetic_order": "none", "layer_thickness_between_outermost_nuclei_Å": 4.01, "layer_strain_when_freed_percent": {"least": -0.1, "greatest": 0.4}, "layer_spacing_in_the_crystal_Å": 5.85, "shortest_contact_between_layers_Å": 3.7}, "ground_state": {"method": "r²SCAN+rVV10", "program": "dft", "energy_above_hull_meV_per_atom": 50, "magnetic_order": "none"}, "notes_on_the_results": {"notes": ["Where the edges lie is less sure than the gap, since other valleys may come close.", "In HSE06, by the DFT code, at the same positions and without spin–orbit coupling, the layer's gap is 1.40 eV, indirect by 0.12 eV. The crystal's gap in HSE06 is 0.41 eV.", "In the DFT code's r²SCAN+rVV10, the layer's gap is 0.94 eV with spin–orbit coupling and 1.02 eV without."]}, "run_times": {"this_property": ["r²SCAN+rVV10 single point, 11 runs (10 atoms, 168 k-points): 9 to 17 s each on 16 vCPUs (AMD EPYC), summing to 2.3 min.", "r²SCAN+rVV10 single point, 3 runs (10 atoms, cell with vacuum): from 12 s (8 k-points) to 15 s (24 k-points) on 4 vCPUs (AMD EPYC), summing to 40 s.", "r²SCAN+rVV10 relaxation in a fixed cell, 4 runs (10 atoms, 24 k-points, cell with vacuum): from 11 s (5 steps) to 14 s (8 steps) on 16 vCPUs (AMD EPYC), summing to 49 s.", "r²SCAN+rVV10 single point with band energies, 8 runs (10 atoms, 12 k-points, cell with vacuum): from 10 s (bands at 15 k-points) to 20 s (bands at 48 k-points) on 16 vCPUs (AMD EPYC), summing to 1.9 min.", "HSE06 single point with band energies (10 atoms, 10 k-points, bands at 4 k-points, cell with vacuum): 21 s on 32 vCPUs (AMD EPYC).", "HSE06 single point with band energies, 4 runs (10 atoms, 81 k-points): from 24 s (bands at 1 k-point) to 38 s (bands at 9 k-points) on 16 vCPUs (AMD EPYC), summing to 2.1 min.", "r²SCAN+rVV10+SOC single point with band energies (10 atoms, 8 k-points, bands at 16 k-points, cell with vacuum): 19 s on 16 vCPUs (AMD EPYC).", "Together these used 2.2 vCPU-hours."]}}